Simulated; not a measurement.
{"formula": "Ce2NBr3", "space_group": "I4_1/a", "property": "altermagnetism and spin splitting", "method": {"name": "r²SCAN+U (U = 1 eV on Ce)", "program": "dft", "known_error": "Its classing of a given order agreed with a second analysis for all 137 antiferromagnets in our tests, so it is as sure as the calculated order and structure."}, "notes": ["These values belong to the calculated collinear order, which may well not be the real one, and another order would have others.", "The remaining notes are on the crystal's structure and ground state.", "In our tests on UO₂, CeO₂ and CeF₃, the gap in r²SCAN+U was about 1 to 3 eV too narrow (against the measured gaps in Chen and Kaltsoyannis, J. Phys. Chem. C 126, 11426, 2022; Lukens et al., Chemical Science, 2023; and Itoh et al., Journal of Luminescence, 2009).", "r²SCAN+U can choose the wrong magnetic order, or give one to a crystal that really has none."], "caution": "Some of these results are doubtful; see the notes after them.", "structure": {"origin_choice": 2, "cell": {"a": 14.768, "c": 12.096}, "sites": [["Ce", "16f", 0.129, 0.0257, 0.2475], ["Ce", "16f", 0.1596, 0.4184, 0.449], ["N", "16f", 0.2211, 0.4937, 0.5989], ["Br", "16f", 0.0171, 0.0758, 0.6048], ["Br", "16f", 0.0418, 0.378, 0.8901], ["Br", "16f", 0.0804, 0.404, 0.1938]], "relaxed_in": "r²SCAN+U (U = 1 eV on Ce)", "starting_structure": "a measured one from the Crystallography Open Database"}, "values": {"is_altermagnet": false, "largest_spin_moment_within_a_sphere_μB": 0.94, "best_other_order_less_best_altermagnet_meV_per_magnetic_atom": 0.0}, "ground_state": {"method": "r²SCAN+U", "program": "dft", "energy_above_hull_meV_per_atom": 0, "magnetic_order": "antiferromagnetic", "kind_of_order_is_decided_in_this_method": false}, "notes_on_the_results": {"notes": ["In the calculated order, spins are opposed in all of the Ce1–Ce2 pairs at 3.51 Å and in none of the Ce2–Ce2 pairs at 3.95 Å. An element's sites are numbered as they come in the structure. The real crystal's pattern can be another.", "It isn't an altermagnet, since an inversion takes one spin's atoms to the other's, which makes the two spins' bands the same at every k-point. Of the orders that were searched, the best altermagnet lies within 0.5 meV per Ce of it, which is too close to rank. That compares the best order of each sort on the structure and k-points of the search's rougher runs, and so leaves out what each gains by relaxing.", "The remaining notes are on the crystal's structure and ground state.", "Learned potentials relaxed some other structures of this formula and put them higher, and DFT didn't calculate them, so one may still be lower.", "The magnetic order is undecided, since the lowest states are too close to rank with confidence."]}}